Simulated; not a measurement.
{"formula": "CeAu4Zn2", "space_group": "I4/mmm", "property": "a calculation that gave no result", "of": {"calculation": "magnetocrystalline anisotropy", "settings": {"functional": "r2SCAN", "self-consistent": false}}, "method": {"name": "magnetocrystalline anisotropy, for the crystal as relaxed in r²SCAN", "program": "dft"}, "notes": ["The remaining notes are on the crystal's structure and ground state.", "r²SCAN leaves the 4f electron of trivalent Ce at the Fermi level, which can make an insulator a metal. A partly filled 4f shell has several states in r²SCAN, and a calculation can end in one that is up to 0.1 eV per atom above the lowest.", "r²SCAN can give a metal moments that are too large, or that the real one lacks, and can choose the wrong order."], "structure": {"cell": {"a": 7.007, "c": 5.343}, "sites": [["Ce", "2a", 0, 0, 0], ["Au", "8h", 0.3017, 0.3017, 0], ["Zn", "4d", 0, 0.5, 0.25]], "relaxed_in": "r²SCAN", "starting_structure": "a calculated one from the Materials Project"}, "ground_state": {"method": "r²SCAN", "program": "dft", "energy_above_hull_meV_per_atom": 0, "magnetic_order": "antiferromagnetic"}, "notes_on_the_results": {"notes": ["The anisotropy is not settled, since the spins' response to spin–orbit coupling could not be solved."]}, "run_times": {"this_calculation": ["r²SCAN single point with force-theorem magnetic anisotropy, stopped by an error (14 atoms, 224 k-points, spin-polarised): 79 s on 16 vCPUs (AMD EPYC)."]}}